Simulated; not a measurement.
{"formula": "C8H13NO7", "space_group": "P-1", "property": "spin–orbit splittings at the band edges", "method": {"name": "r²SCAN with spin–orbit coupling", "program": "dft", "known_error": "In our tests on 11 semiconductors with no atom heavier than tellurium, r²SCAN's split-off energies were typically 5% under the measured ones (in Carrier and Wei, arXiv:cond-mat/0403409), while its gaps are usually too narrow, and its spin splittings have had only one test against measurement (Sakano et al., arXiv:1205.3005)."}, "notes": ["The bands, and so the gap, were made self-consistent with spin–orbit coupling, with no atom moved.", "The crystal has an inversion, which with time reversal keeps every level twofold, so no band's spins are split.", "Coordinates of k are in the reciprocal axes of the conventional cell.", "The remaining notes are on the crystal's structure and ground state.", "In a crystal of molecules, the gap in r²SCAN+rVV10 was typically 35 to 45% narrower than by G₀W₀ in our tests."], "structure": {"cell": {"a": 5.772, "b": 8.188, "c": 10.567, "alpha": 97.11, "beta": 105.73, "gamma": 90.84}, "sites": [["C", "2i", 0.0087, 0.2245, 0.0651], ["C", "2i", 0.1014, 0.8115, 0.5519], ["C", "2i", 0.2506, 0.3186, 0.1029], ["C", "2i", 0.2966, 0.4308, 0.2346], ["C", "2i", 0.3608, 0.1172, 0.7739], ["C", "2i", 0.3564, 0.877, 0.5929], ["C", "2i", 0.4367, 0.5179, 0.7049], ["C", "2i", 0.4623, 0.0034, 0.6847], ["H", "2i", 0.0011, 0.8529, 0.8594], ["H", "2i", 0.0144, 0.854, 0.0289], ["H", "2i", -0.0056, 0.5607, 0.1447], ["H", "2i", 0.0455, -0.0028, 0.6955], ["H", "2i", 0.1396, 0.6931, 0.9448], ["H", "2i", 0.1248, 0.6315, 0.3055], ["H", "2i", 0.2351, 0.3671, 0.3057], ["H", "2i", 0.2556, 0.6693, 0.1864], ["H", "2i", 0.2191, 0.3644, 0.5736], ["H", "2i", 0.3696, 0.3645, 0.953], ["H", "2i", 0.3472, 0.9699, 0.3016], ["H", "2i", 0.3966, 0.2331, 0.1148], ["H", "2i", 0.4685, 0.8108, 0.5384], ["O", "2i", 0.0473, 0.6926, 0.4602], ["O", "2i", 0.0525, 0.1257, 0.3927], ["O", "2i", 0.1355, 0.1027, 0.77], ["O", "2i", 0.2679, 0.4198, 0.0043], ["O", "2i", 0.2776, 0.5842, 0.7441], ["O", "2i", 0.4006, 0.3974, 0.6057], ["O", "2i", 0.4979, 0.2262, 0.8516], ["N", "2i", 0.1573, 0.5829, 0.2172]], "relaxed_in": "r²SCAN+rVV10", "starting_structure": "a measured one from the Crystallography Open Database"}, "values": {"r²SCAN_gap_without_the_coupling_eV": 3.05, "r²SCAN_gap_with_the_coupling_eV": 3.05, "valence_top_at": "near k = (−0.5, 0.33, 0.17)", "conduction_bottom_at": "zone-boundary point k = (0, 0.5, 0)", "valence_spin_splitting_meV": 0, "valence_spin_splitting_coefficient_α_eV_Å": 0, "conduction_spin_splitting_meV": 0, "conduction_spin_splitting_coefficient_α_eV_Å": 0}, "ground_state": {"method": "r²SCAN+rVV10", "program": "dft", "energy_above_hull_meV_per_atom": 161, "magnetic_order": "none"}, "notes_on_the_results": {"notes": ["Without the coupling, neither edge is a threefold level that lies clear of the other bands, so no split-off energy is given."]}, "run_times": {"this_property": ["r²SCAN single point, 2 runs (58 atoms): 7 s (24 k-points) and 20 s (84 k-points) on 16 vCPUs (AMD EPYC).", "r²SCAN single point with band energies, 3 runs (58 atoms, 24 k-points): from 15 s (bands at 30 k-points) to 30 s (bands at 61 k-points) on 16 vCPUs, summing to 69 s.", "r²SCAN+SOC single point with band energies (58 atoms, 24 k-points, with a search for the band edges over many further k-points): 39 s on 16 vCPUs (Intel Xeon).", "Together these used 36 vCPU-minutes."]}}